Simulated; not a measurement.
{"step": "SiHF3* → SiF3* + H*", "face": "ZrSi₂(021)", "about": "Part of a network of reactions for the thermal atomic layer deposition of ZrSi2 on itself. The slab was cut from the crystal at rev-vdW-DF2's lattice (a = 3.698, b = 14.789, c = 3.674 Å), and is 8.9 Å thick, with its lowest 56% of atoms held and Si outermost. In rev-vdW-DF2 it had the lowest surface energy, by only 2.8%, of 36 endings of 9 low-index faces that aren't polar, each in its smallest cell, at chemical potentials midway between those of the film's equilibria with its two neighbouring solids. In rev-vdW-DF2's tests of this slab with Cl, CO and an adatom, a finer k-mesh than the energies' moved an energy of adsorption by up to 0.02 eV (1.3%), a wider cell (where the site was the same) by 0.03 eV (2.3%), and more held layers by 0.10 eV (7.1%), where the percentages are of those energies' mean size. By rev-vdW-DF2's static energies this ending would take up more Si even at the film's Si-poor limit, so a lone fragment here binds to a face that would probably be partly covered.", "method": "Plane-wave PAW DFT in our DFT code. rev-vdW-DF2 made the structures and vibrations, from starts that learned potentials proposed, and r²SCAN+rVV10, optB88-vdW and RPBE are single points on those structures. optB88-vdW is close kin to rev-vdW-DF2, so their agreement shows little, and RPBE has no dispersion, so it binds large fragments too weakly. A star marks what is adsorbed. Each fragment is alone in its cell on a clean face, where a film that grows is crowded and rough. Energies are electronic, with no zero-point energy unless they say so. The slab is Zr18Si36, with its lowest 30 atoms held, in a cell of 0.92 nm² by 25 Å, with a dipole correction. Its k-mesh is 2×2 shifted for structures and 3×3 for energies, which are extrapolated from a Gaussian smearing of 0.2 eV. Each energy had a search for lower electronic states. rev-vdW-DF2's also tested for a magnet, and the other methods have spin only where it found one. Wavenumbers are with the slab held still, so by the reduced mass the stretch of a bond to one of its atoms is too low, by up to about half where that atom is much the lighter. Reactants and products are each at their lowest found, and apart, from runs that aren't among those timed here. For a metal complex that any cycle doses, a whole silane, H2, O2, O3 and N2O, that is only among the forms in which it lands from the gas. Free molecules and solids were relaxed in rev-vdW-DF2 too, in cells and meshes of their own, and each method has one cutoff for them and the slab. Atoms count as bonded within 1.22 times the sum of their covalent radii plus 0.1 Å, and hollows of different stacking aren't told apart.", "search": "The learned potential PET-MAD began 18 scans and 40 guesses with the bonds half made, and refined the lowest, which it also tried at 24 other places. Another learned potential climbed from 32 copies of the lowest tops. DFT tried 4 of the lowest paths, and a lower one may exist. Moves between sites and conformers are taken to be faster than the step. One calculator jumped between all these structures, which is the likely cause of any warning on its trajectory's energy.", "known_errors": ["Against 15 barriers of small molecules on Ru, Rh, Ir and NiAl, derived from measurements (three are those of functionals that match molecular beams, one of them RPBE), the mean absolute error was 0.41 eV (46% of the mean size) in rev-vdW-DF2, 0.50 (55%) in r²SCAN+rVV10, 0.35 (39%) in optB88-vdW and 0.16 (18%) in RPBE. On average rev-vdW-DF2 put the 7 from the gas 0.56 eV (77%) too low, the 5 splittings on the surface 0.29 eV (31%) too low and the 3 recombinations 0.28 eV (22%) too high. In rev-vdW-DF2, 29 differences between them of over 0.2 eV (0.87 on average) were 58% off, and 86% had the right sign. So rev-vdW-DF2 missed our pass mark (0.2 eV and 25%, with differences under 50% off and 85% right in sign). RPBE met it. Trends between faces are barely tested. No measured case had a halogen, a precursor or a large ligand, or was on Mo or a silicide.", "A random 162 steps were searched again on PET-MAD alone, about three times as hard and from another seed. In rev-vdW-DF2 its top was over 0.1 eV lower (about 14% of a typical barrier) in 24, and that much higher in 11. Only 10 of the lower ones were converged saddles that lead to the products, and those were at most 0.5 eV lower.", "As a test of the program alone, VASP made r²SCAN+rVV10 single points on the same structures for 1099 steps of smaller fragments without spin. Its barriers differed from our DFT code's by a mean 0.004 eV (0.6% of their mean size), and by at most 0.03."], "outcome": "The top is a saddle that was converged on DFT's forces, with a negative curvature along its mode. DFT relaxations from its two sides gave the structures before and after it. Those could stop at 0.05 eV/Å, so either may be a shelf and no true minimum.", "top_above_the_reactants_eV": {"rev-vdW-DF2": 0.2, "r²SCAN+rVV10": 0.23, "optB88-vdW": 0.29, "RPBE": 0.53, "range": "0.33 eV, 106% of their mean size (0.09 eV without RPBE)"}, "top_above_the_free_molecule_eV": {"rev-vdW-DF2": -0.01, "r²SCAN+rVV10": -0.01, "optB88-vdW": 0.01, "RPBE": 0.6, "range": "0.61 eV, 387% of their mean size (0.02 eV without RPBE)", "signs": "too near zero to tell"}, "reaction_energy_eV": {"rev-vdW-DF2": -1.15, "r²SCAN+rVV10": -1.34, "optB88-vdW": -1.08, "RPBE": -0.79, "range": "0.55 eV, 50% of their mean size (0.26 eV without RPBE)", "signs": "agree"}, "rates": {"about": "By transition-state theory, at kT/h over the highest in free energy of the top and the two sides, with no tunnelling, diffusion or count of equivalent paths. Where two fragments meet, a constant is per site, and is to be multiplied by both coverages. The adsorbate's atoms vibrate harmonically on a rigid slab, with imaginary modes and those under 50 cm⁻¹ raised to that, which understates the entropy of what is loosely bound.", "°C": [200, 300, 400], "forward": {"rev-vdW-DF2_zero_point_change_to_the_top_eV": -0.11, "rev-vdW-DF2_prefactor_over_the_top_at_300_°C_per_s": "4.2e+11", "log10_rate_constant_per_s": {"rev-vdW-DF2": [10.6, 10.8, 11.0], "r²SCAN+rVV10": [10.2, 10.5, 10.7], "optB88-vdW": [9.7, 10.0, 10.3], "RPBE": [7.1, 7.9, 8.5], "range": [3.5, 2.9, 2.5], "range_without_RPBE": [0.9, 0.8, 0.7]}}, "backward": {"rev-vdW-DF2_zero_point_change_to_the_top_eV": -0.06, "rev-vdW-DF2_prefactor_over_the_top_at_300_°C_per_s": "1.1e+13", "log10_rate_constant_per_s": {"rev-vdW-DF2": [-0.8, 1.6, 3.4], "r²SCAN+rVV10": [-3.2, -0.3, 1.7], "optB88-vdW": [-1.0, 1.5, 3.3], "RPBE": [-0.4, 2.0, 3.6], "range": [2.8, 2.3, 1.9], "range_without_RPBE": [2.4, 1.9, 1.7]}}, "from_the_gas": {"about": "Of an ideal gas that is trapped at every collision, and then either leaves or takes this step, on 15 sites a nm².", "collisions_per_site_and_s_at_10_Pa": [8700.0, 7900.0, 7300.0], "log10_chance_per_collision": {"rev-vdW-DF2": [-2.8, -2.8, -2.7], "r²SCAN+rVV10": [-2.8, -2.7, -2.7], "optB88-vdW": [-3.0, -2.9, -2.8], "RPBE": [-9.3, -8.1, -7.3], "range": [6.5, 5.4, 4.6], "range_without_RPBE": [0.2, 0.2, 0.1]}}}, "in_rev-vdW-DF2": {"apart": {"SiHF3*": "no bond to the slab", "SiF3*": "F to 1 Zr; Si to 1 Si and 1 Zr", "H*": "H to 1 Si and 1 Zr"}, "along_the_path": {"before": {"eV_against_the_top_on_the_structures_mesh": -0.13, "parting_Si2–H3_Å": 1.49, "bonded": "H to 1 Zr"}, "top": {"eV_against_the_top_on_the_structures_mesh": 0.0, "parting_Si2–H3_Å": 1.9, "bonded": "Si to 1 Si and 1 Zr; H to 1 Si and 1 Zr"}, "after": {"eV_against_the_top_on_the_structures_mesh": -0.84, "parting_Si2–H3_Å": 3.44, "bonded": "Si to 1 Si and 1 Zr; H to 1 Si and 1 Zr; F to 1 Zr"}}, "at_the_top": {"bonds_to_the_slab_Å": {"Si2–Zr(s)": [2.84], "Si2–Si(s)": [2.9], "H3–Si(s)": [1.83], "H3–Zr(s)": [1.99]}, "own_bonds_Å": {"F1–Si2": 1.61, "Si2–H3": 1.9, "Si2–F4": 1.61, "Si2–F5": 1.61}, "bader_charge_e": -0.69, "bader_charges_e": {"F1": -0.86, "Si2": 2.34, "H3": -0.45, "F4": -0.87, "F5": -0.85}, "work_function_eV": {"clean": 4.95, "with_it": 5.68}, "d_band_centre_of_the_bonded_atoms_when_clean_eV": 1.31, "largest_move_of_a_slab_atom_Å": 0.13, "wavenumbers_cm-1": "178i 32 49 60 133 147 225 275 354 407 597 756 831 857 1375", "structure_Å": "F1 0.00 0.00 2.25; Si2 -1.36 -0.62 1.65; H3 -1.75 0.92 0.62; F4 -1.34 -2.19 2.05; F5 -2.50 -0.06 2.64; Zr(s) -1.93 -0.09 -1.07; Si(s) 0.30 -1.58 -0.53; Si(s) -2.46 2.51 0.04"}}, "notes": ["SiHF3* is taken as it lands from the gas, with no full bond from its Si to the slab. A form with one may be much lower, and may be the one in which it lands on another face."], "run_times": ["a search for a fragment's poses with the learned potential PET-MAD (59 atoms): 413 s on 16 vCPUs (Intel Xeon).", "a search for a step's saddles with the learned potential PET-MAD (59 atoms): 824 s on 16 vCPUs (AMD EPYC).", "rev-vdW-DF2 search for a saddle and its ends in our DFT code, with the learned potential PET-MAD choosing the steps, 2 runs (59 atoms): 303 to 363 s each on 16 vCPUs (AMD EPYC, Intel Xeon).", "rev-vdW-DF2 relaxation of a slab in our DFT code (54 atoms): 18 s on 16 vCPUs (AMD EPYC).", "rev-vdW-DF2 single point on a slab in our DFT code, with a search for lower electronic states, 3 runs (54 to 59 atoms): 11 to 103 s each on 16 vCPUs (AMD EPYC).", "r²SCAN+rVV10 single point on a slab in our DFT code, with a search for lower electronic states, 2 runs (54 to 59 atoms): 56 to 105 s each on 16 vCPUs (AMD EPYC, Intel Xeon).", "optB88-vdW single point on a slab in our DFT code, with a search for lower electronic states, 2 runs (54 to 59 atoms): 34 to 50 s each on 16 vCPUs (AMD EPYC, Intel Xeon).", "RPBE single point on a slab in our DFT code, with a search for lower electronic states, 2 runs (54 to 59 atoms): 16 s each on 16 vCPUs (AMD EPYC, Intel Xeon).", "searches for saddles and their ends with a learned potential, and not DFT (59 atoms): 28 s on one shared H100.", "rev-vdW-DF2 force constants of an adsorbate by finite differences in our DFT code (59 atoms): 377 s on 16 vCPUs (Intel Xeon)."]}